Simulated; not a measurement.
{"formula": "ScPd7P2", "space_group": "I4/mmm", "property": "orbital make-up of the electronic states", "method": {"name": "r²SCAN, with Löwdin's projections of the states", "program": "our DFT code", "known_error": "In our tests on 61 crystals, our DFT code and VASP agreed within 0.05 eV on a centre and 1 point on a share nine times in ten, but another choice of orbitals often changes a share by 10 to 60% of itself, and typically moves a centre by 0.1 eV, or by 0.3 for an early metal's d and 0.7 for a metal's p."}, "notes": ["Our DFT code projects the states on free atoms' orbitals, made orthogonal by Löwdin's method, and our own script averages over energy, so counts and shares are approximate.", "A shell's centre is the mean energy of the middle 80% of its filled states, over all its element's atoms, and its marks are the means around their 10% and 90% points. Its count includes its share of the bonds, so a formally empty shell has one too.", "Energies are from the Fermi level, and states are counted down to −12 eV, or −17 for Sc 3d and P 3p. A shell may have gaps between its marks, so its centre is a mean and needn't be a level. Weight in a distant band can pull a mark far out, and the centre too.", "Densities of states are of both spins, and are converged to about 5%, except beside narrow peaks and in dips. Those at the Fermi level are averaged over about 0.1 eV, so beside a steep edge they take in its tail.", "The rest of the states lies in shells that aren't named, such as most elements' outer s, or in no orbital, as between the atoms. Most metals' empty p shells aren't projected on, so their neighbours' counts and shares take in part of that weight.", "The d shell of Sc is wide enough to take in part of the neighbours' states, so its weight in the filled states and at the Fermi level can be too high."], "structure": {"cell": {"a": 3.972, "c": 19.484}, "sites": [["Sc", "2a", 0, 0, 0], ["Pd", "2b", 0, 0, 0.5], ["Pd", "4d", 0, 0.5, 0.25], ["Pd", "8g", 0, 0.5, 0.1048], ["P", "4e", 0, 0, 0.3266]], "relaxed_in": "r²SCAN", "starting_structure": "a calculated one from the Alexandria database"}, "values": {"filled_shells": {"Sc 3d": {"electrons_per_atom": 1.7, "centre_eV": -2.95, "lower_mark_eV": -4.9, "upper_mark_eV": -0.7}, "Pd 4d": {"electrons_per_atom": 9.2, "centre_eV": -3.58, "lower_mark_eV": -5.6, "upper_mark_eV": -1.9}, "P 3p": {"electrons_per_atom": 3.5, "centre_eV": -5.46, "lower_mark_eV": -7.1, "upper_mark_eV": -1.1}}, "states_at_the_fermi_level_per_eV_per_atom": 0.4, "mean_states_per_eV_per_atom_in_ranges_from_the_fermi_level": {"−1.5 to 0 eV": 0.41, "−0.3 to 0 eV": 0.36, "0 to 0.3 eV": 0.38, "0 to 1.5 eV": 0.39}, "shares_at_the_fermi_level_percent": {"Pd 4d": 51, "P 3p": 27, "Sc 3d": 4, "the rest": 18}, "states_at_the_fermi_level_per_eV_per_atom_of_its_element": {"Sc 3d": 0.17, "Pd 4d": 0.29, "P 3p": 0.54}}, "ground_state": {"method": "r²SCAN", "program": "our DFT code", "energy_above_hull_meV_per_atom": 30, "magnetic_order": "none"}, "notes_on_the_results": {"notes": ["Within 1.5 eV of the Fermi level the density of states, per eV and atom and averaged over about 0.1 eV, is highest (0.75) at the lower end of that range. Within 1.5 eV of the Fermi level it is lowest (0.26) at −0.55 eV."]}, "run_times": {"this_property": ["Our DFT code, r²SCAN single point with density of states (10 atoms, 9×9×9 k-mesh, 17×17×17 k-mesh for the density of states): 32 s on 16 vCPUs (AMD EPYC)."]}}